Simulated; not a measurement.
{"formula": "CuMg2V2O8", "space_group": "P2_1/c", "property": "electric field gradients and quadrupole couplings", "method": {"name": "r²SCAN", "program": "dft", "known_error": "In our tests on 74 crystals, none a known magnet or with a U, 83 quadrupole couplings lay typically 10% from the measured ones, but small ones can be far off, and in four salts with nearly degenerate d orbitals Fe's Mössbauer splittings were mostly 1.6 to 3 times too large."}, "notes": ["The gradients are for atoms at rest. Vzz is the tensor's principal value of largest size. A coupling is the size of eQVzz/h, for the isotope's tabulated quadrupole moment Q (Stone, IAEA, INDC(NDS)-0833, 2021). A site's number counts its element's sites in the structure's order.", "The gradients are those of the magnetic state, whose order, uneven filling of the orbitals or slight distortion can give a site a gradient or an asymmetry that the structure's symmetry forbids. Where it makes a site's atoms differ, the largest is given. An NQR line leaves out the hyperfine field of that order, which would split it.", "The remaining notes are on the crystal's structure and ground state.", "r²SCAN can choose the wrong magnetic order, or give one to a crystal that really has none."], "caution": "Some of these results are doubtful; see the notes after them.", "structure": {"cell": {"a": 6.388, "b": 8.12, "c": 6.162, "beta": 115.99}, "sites": [["Cu", "2a", 0, 0, 0], ["Mg", "4e", 0.2709, 0.2492, 0.3836], ["V", "4e", 0.2425, 0.6248, 0.1375], ["O", "4e", 0.0059, 0.2385, 0.0019], ["O", "4e", 0.225, 0.5025, 0.3571], ["O", "4e", 0.2461, 0.5029, 0.923], ["O", "4e", 0.4999, 0.2295, 0.2402]], "relaxed_in": "r²SCAN", "starting_structure": "a calculated one from the Materials Project"}, "values": {"sites": {"Cu": {"Vzz_1e21_V_per_m2": -14.4, "asymmetry": 0.17, "Vzz_axis": "at 88° to its shortest bond (to O)", "isotope": "63Cu", "quadrupole_coupling_size_MHz": 76.6, "highest_NQR_line_MHz": 38.5}, "Mg": {"Vzz_1e21_V_per_m2": 0.61, "asymmetry": 0.72, "isotope": "25Mg", "quadrupole_coupling_size_MHz": 2.96, "highest_NQR_line_MHz": 0.82}, "V": {"Vzz_1e21_V_per_m2": 1.21, "asymmetry": 0.97, "isotope": "51V", "quadrupole_coupling_size_MHz": 1.52, "highest_NQR_line_MHz": 0.292}, "O1": {"Vzz_1e21_V_per_m2": 4.81, "asymmetry": 0.49, "isotope": "17O", "quadrupole_coupling_size_MHz": 2.98, "highest_NQR_line_MHz": 0.857}, "O2": {"Vzz_1e21_V_per_m2": 5.24, "asymmetry": 0.58, "isotope": "17O", "quadrupole_coupling_size_MHz": 3.25, "highest_NQR_line_MHz": 0.92}, "O3": {"Vzz_1e21_V_per_m2": 2.71, "asymmetry": 0.66, "isotope": "17O", "quadrupole_coupling_size_MHz": 1.68, "highest_NQR_line_MHz": 0.47}, "O4": {"Vzz_1e21_V_per_m2": 2.81, "asymmetry": 0.44, "isotope": "17O", "quadrupole_coupling_size_MHz": 1.74, "highest_NQR_line_MHz": 0.504}}}, "ground_state": {"method": "r²SCAN", "program": "dft", "energy_above_hull_meV_per_atom": 8, "magnetic_order": "ferromagnetic", "kind_of_order_is_decided_in_this_method": false}, "notes_on_the_results": {"notes": ["By Löwdin's projections, Cu's d orbitals hold 9.25 electrons, and dxy + dx²−y² − (dxz + dyz)/2 − dz² is −0.60, with z along the axis of Vzz. These counts move charge from anions to cations, so they compare only between sites with like neighbours, and to about 0.03 electron. A positive imbalance makes Vzz more positive, but uneven p orbitals, which aren't counted, often outweigh it.", "Where the asymmetry is near 1, Vzz's sign and axis say little.", "The remaining notes are on the crystal's structure and ground state.", "The magnetic order is undecided, since the lowest states are too close to rank with confidence.", "Without a U, the gap in r²SCAN of a compound with moments on an open d shell can be several times too narrow."]}, "run_times": {"this_property": ["r²SCAN single point with electric field gradients (26 atoms, 144 k-points, spin-polarised): 41 s on 16 vCPUs (AMD EPYC).", "r²SCAN single point (26 atoms, 144 k-points, spin-polarised): 42 s on 16 vCPUs (AMD EPYC).", "Together these used 22 vCPU-minutes."]}}